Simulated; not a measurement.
{"formula": "NiP4O11", "space_group": "P2_1/c", "property": "vacancy", "of": {"defect": "Ni vacancy", "charge": 0}, "method": {"name": "r²SCAN+U (U = 2.4 eV on Ni) supercell, relaxed in a fixed cell", "program": "dft", "known_error": ""}, "notes": ["It is in a ferromagnetic supercell of 128 atoms that repeats every 12.4 Å.", "With a U, the energy of elemental Ni has a shift that is fitted to measured formation enthalpies.", "In the compound the chemical potential of Ni is at most its element's, and wherever it is lower, the vacancy costs less by as much.", "Only the neutral defect was calculated, though in a crystal with a gap a charged one may cost less.", "The remaining notes are on the crystal's structure and ground state.", "In our tests on oxides of divalent Mn or Ni, the gap in r²SCAN with a U was mostly too narrow, by up to 1.8 eV.", "r²SCAN+U can choose the wrong magnetic order, or give one to a crystal that really has none."], "caution": "Some of these results are doubtful; see the notes after them.", "values": {"formation_energy_with_its_atom_put_in_its_element_eV": 8.23, "element_as": "Ni's fitted energy", "change_of_net_moment_muB": 0.0}, "structure": {"cell": {"a": 9.407, "b": 8.044, "c": 13.187, "beta": 123.54}, "sites": [["Ni", "4e", 0.2473, 0.0147, 0.2806], ["P", "4e", 0.1367, 0.1131, 0.8251], ["P", "4e", 0.3153, 0.6123, 0.2552], ["P", "4e", 0.3307, 0.6256, 0.0428], ["P", "4e", 0.3307, 0.5003, 0.5729], ["O", "4e", 0.0113, 0.5799, 0.6675], ["O", "4e", 0.1504, 0.242, 0.264], ["O", "4e", 0.1702, 0.5533, 0.2693], ["O", "4e", 0.2274, 0.5412, 0.9244], ["O", "4e", 0.2465, 0.071, 0.1281], ["O", "4e", 0.2515, 0.568, 0.1209], ["O", "4e", 0.2751, 0.6793, 0.5205], ["O", "4e", 0.3075, 0.1045, 0.9643], ["O", "4e", 0.3655, 0.7135, 0.7897], ["O", "4e", 0.4675, 0.0134, 0.8374], ["O", "4e", 0.4822, 0.118, 0.3797]], "relaxed_in": "r²SCAN+U (U = 2.4 eV on Ni)", "starting_structure": "a measured one from the Crystallography Open Database"}, "ground_state": {"method": "r²SCAN+U", "program": "dft", "energy_above_hull_meV_per_atom": 0, "magnetic_order": "ferromagnetic", "kind_of_order_is_decided_in_this_method": false}, "notes_on_the_results": {"notes": ["Relaxing moves the nearest atoms: 6 O by up to 0.21 Å outwards.", "The crystal's gap in r²SCAN+U is 5.06 eV, and the vacancy leaves 5.0 empty states in it, about 4.7 eV above the valence band, and 2.0 empty states about 0.2 eV above the valence band. Further empty levels lie down to about 0.3 eV under the conduction band, and its filled levels lie up to about 0.1 eV above the valence band.", "If Ni's charge in the crystal is +2, as was assumed, its vacancy leaves two holes. A U can hold them on single atoms, so relaxations were started with them on chosen atoms, and with none chosen. In the lowest, no single atom with a U takes up much of them. Every start ended in that state. No start put a lone hole on a single anion. Other placements may be lower.", "A learned potential (PET-OMat) gave DFT its first guess. It also pushed the atoms around this vacancy to look for other minima, and the lowest that it reached in that way led DFT to the same energy as another starting structure. Two further starting structures for DFT had a new bond between two of the vacancy's anions. Those gave no clearly lower form.", "The remaining notes are on the crystal's structure and ground state.", "The magnetic order is undecided, since the lowest states are too close to rank with confidence."]}, "run_times": {"this_property": ["The learned potential PET-OMat, relaxations of a supercell with a vacancy (127 atoms, 1 defect position): 8.7 min on 16 vCPUs (AMD EPYC).", "r²SCAN+U relaxation in a fixed cell, 13 runs (4 k-points, spin-polarised): from 1.9 min (127 atoms, 7 steps) to 6.8 min (127 atoms, 12 steps) on 16 vCPUs, summing to 50 min.", "r²SCAN+U single point, 3 runs (spin-polarised): from 27 s (64 atoms, 8 k-points) to 4.9 min (127 atoms, 12 k-points) on 16 vCPUs (Intel Xeon), summing to 6.4 min.", "Together these used 17 vCPU-hours.", "Its runs, timed or not, include those on the perfect crystal, but not any shared ones behind its element's energy."]}}